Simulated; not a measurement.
{"formula": "SnNSe", "space_group": "P2_1/c", "property": "refractive index and optical absorption", "method": {"name": "r²SCAN+rVV10 by independent particles, moved to HSE06's gap, without excitons, local fields, phonons or spin–orbit coupling", "program": "dft", "known_error": "In our tests on 54 crystals with direct gaps over 1.2 eV, it missed the refractive index measured below the gap by 3% on average, while Abbe numbers were about a quarter too high, and absorption near the edge was often only half the measured."}, "notes": ["Local fields would lower the index and the absorption most for light polarised perpendicular to its layers. In our tests on four layered semiconductors, that index less the one within the layers was 0.2 to 0.6 too high, so a large birefringence may be half the real one, and a small one many times too small or of the wrong sign.", "The onsets share the error of HSE06's gap. In our tests on 150 semiconductors to which it gave 1 to 4 eV, HSE06 missed the measured gap by 0.3 eV on average, and was up to about 1 eV too narrow in ionic ones.", "Coordinates of k are in the reciprocal axes of the conventional cell.", "The remaining notes are on the crystal's structure and ground state.", "The gap in r²SCAN+rVV10 is typically 20 to 30% too narrow, by our tests."], "caution": "Some of these results are doubtful; see the notes after them.", "values": {"refractive_index_at_long_wavelengths": 3.25, "electronic_permittivity": 10.9, "refractive_index_at_589_nm": 4.66, "refractive_index_at_589_nm_by_polarisation": {"perpendicular to the bc plane": 2.76, "along b": 5.54, "along c": 5.7}, "birefringence_at_long_wavelengths": 1.296, "birefringence_at_589_nm": 2.936, "abbe_number": null, "onset_of_direct_absorption_at_1_per_μm_eV": 1.49, "onset_above_band_gap_eV": 0.03, "onset_of_direct_absorption_at_10_per_μm_eV": 2.02, "direct_absorption_at_589_nm_per_μm": 12, "efficiency_of_an_ideal_solar_cell_0.5_μm_thick_by_direct_absorption_percent": 31.1}, "structure": {"cell": {"a": 9.524, "b": 4.226, "c": 8.498, "beta": 76.77}, "sites": [["Sn", "4e", 0.1586, 0.2511, 0.3359], ["N", "4e", 0.5112, 0.0767, 0.9466], ["Se", "4e", 0.1302, 0.7504, 0.5918]], "relaxed_in": "r²SCAN+rVV10", "starting_structure": "a calculated one from the Alexandria database"}, "ground_state": {"method": "r²SCAN+rVV10", "program": "dft", "energy_above_hull_meV_per_atom": 73, "magnetic_order": "none"}, "notes_on_the_results": {"notes": ["Every transition is moved up by 0.24 eV, which makes the least direct gap 1.49 eV, as in HSE06. The band gap in HSE06 is 1.46 eV, and without phonons nothing is absorbed between the two.", "The transition across r²SCAN+rVV10's least direct gap, at a point near k = (0.5, 0.4, 0), is allowed: its Kane energy 2|p|²/m is 2.92 eV, as a mean over polarisations.", "Some polarisation reaches 1 per μm at 1.49 eV, and at 2.15 eV all of them do, a spread of 0.66 eV. The first polarisation lies along b and the last perpendicular to the bc plane, 90° apart.", "Up to 8 eV, the mean ε₂, smoothed by 0.1 eV, has peaks of 30 at 2.4 eV, 8.7 at 5.8 eV and 4.5 at 7.0 eV.", "Light of 589 nm lies above the direct gap, so the index there is the real part of a complex one, which we haven't tested and which can change fast with the wavelength. The mean index doesn't rise from 656 nm to 486, where it is 4.15 and 3.33, so it has no Abbe number.", "The mean indices, the absorption, its onsets and the efficiency are from n and k averaged over the three principal polarisations, whose permittivities are the eigenvalues of the complex tensor. The electronic permittivity is the mean of those eigenvalues in the static limit, and so needn't be the mean index squared. At 589 nm the three polarisations have indices of 2.76, 5.54 and 5.70, and coefficients 4πk/λ of 0.12, 18 and 19 per μm. The onsets that are given for single polarisations are for linear ones, which needn't be these. Where the polarisations differ much, a real film or powder can be far from their mean, depending on its grains' size and orientation.", "Sunlight (AM1.5G) offers 30.5 mA/cm² above the band gap of 1.46 eV, of which a film 500 nm thick on a mirror, with no reflection at its front, absorbs 29.1. With only the radiative loss of a perfect absorber with that gap, a film's efficiency would be 31.1%.", "Spin–orbit coupling, which is left out, narrows the least direct gap by 0.06 eV, and may move the onsets by as much.", "The remaining notes are on the crystal's structure and ground state.", "The crystal's relaxation moved far from the starting structure."]}, "run_times": {"this_property": ["HSE06 single point with band energies (12 atoms, 48 k-points, bands at 10 k-points): 74 s on 16 vCPUs (Intel Xeon).", "r²SCAN+rVV10 single point with independent-particle optics (12 atoms, 48 k-points, 130 bands, k·p interpolation between the k-points): 50 s on 4 vCPUs (AMD EPYC).", "r²SCAN+rVV10 single point with independent-particle optics (12 atoms, 48 k-points, 1 k-point for the optics, 19 empty bands): 18 s on 4 vCPUs (AMD EPYC).", "Together these used 24 vCPU-minutes."]}}